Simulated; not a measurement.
{"series": "On amorphous SiO₂ with 1.4 free OH per nm², one Si atom takes one HCOO after another", "what_changes": "their number", "about": "These values are gathered from the members' own records, and the series may have further members that aren't given here. A pair of members is compared in the methods that have both. The methods disagree on it if two put it in opposite orders, each by more than any stated margin, and it's otherwise too close to tell if one is within that margin. Signs are counted likewise. A percentage is null where the mean size is within the margin. Agreement between methods doesn't show that they're right.", "quantities": [{"quantity": "the energy to take up the last ligand from its acid, in eV", "methods_and_checks": ["A model of a step in thermal atomic layer etching. Materials and reagents are varied systematically, so this pair needn't be a known or workable etch. Each value is the energy of its equation's right side less the left, so a large positive one is a very unfavourable step. What isn't in square brackets is a gas. Each gas is the one written molecule, though some would condense or form dimers, as those of Al and Ga do strongly. Plane-wave PAW DFT, with no zero-point terms. Learned potentials proposed the structures, r²SCAN+rVV10 converged them, and any other method is a single point on those. RPBE has no dispersion term, so can put a state that dispersion binds, as it does a large adsorbed molecule, far too high. This sort missed our check against whether acetylacetone etches oxide powders continuously, a little or not at all, which tests only an order. Over 9 cases, the energy of an atom's whole removal from one flat face in r²SCAN+rVV10 put 7 of 20 like pairs (35%) in the measured order, where the mark was 75% and chance gives 50%. So these energies alone don't tell which oxides an acid etches. No other acid was tested. Split afterwards, 4 of 6 pairs of one valence were right, but only 3 of the other 14. The likely reason is that these energies lack the entropy of the gas that is used up, and so favour a metal that takes more ligands. With two or more ligands on the atom, one search alone can miss a far lower form. "], "members": [{"member": "1", "note": "[surface] + HCOOH → [Si with 1 HCOO, 1 H]. The reacting Si is in a strained three-membered ring, so it's probably more reactive than most of a silica surface. The whole face can rebuild to a lower form. Its own record lists a doubt.", "r²SCAN+rVV10": -1.78, "HSE06-D3(BJ)": -1.76, "rev-vdW-DF2": -1.5, "RPBE": -0.82, "ωB97M-V": -1.67}, {"member": "2", "note": "[Si with 1 HCOO, 1 H] + HCOOH → [Si with 2 HCOO, 2 H]. With 2 HCOO, 2 of the surface's own O have changed site. That state's energy includes this, on which the methods can differ much. By a learned potential, the surface with 2 HCOO on its Si atom and 2 H on its O atoms is metastable by about 1.1 eV. The reacting Si is in a strained three-membered ring, so it's probably more reactive than most of a silica surface. The whole face can rebuild to a lower form. Its own record lists a doubt.", "r²SCAN+rVV10": -1.09, "HSE06-D3(BJ)": -0.97, "rev-vdW-DF2": -0.9, "RPBE": -0.13, "ωB97M-V": -1.08}, {"member": "3", "note": "[Si with 2 HCOO, 2 H] + HCOOH → [Si with 3 HCOO, 3 H]. With 2 HCOO, 2 of the surface's own O have changed site. That state's energy includes this, on which the methods can differ much. With 3 HCOO, 1 of the surface's own O has changed site. That state's energy includes this, on which the methods can differ much. With 3 HCOO, the Si atom has moved 2.3 Å from its site, and is already partly removed. By a learned potential, the surface with 3 HCOO on its Si atom and 3 H on its O atoms is metastable by about 1.3 eV. The reacting Si is in a strained three-membered ring, so it's probably more reactive than most of a silica surface. The whole face can rebuild to a lower form. Its own record lists a doubt.", "r²SCAN+rVV10": -0.56, "HSE06-D3(BJ)": -0.55, "rev-vdW-DF2": -0.52, "RPBE": -0.29, "ωB97M-V": -0.56}, {"member": "4", "note": "[Si with 3 HCOO, 3 H] + HCOOH → [Si with 4 HCOO, 4 H]. With 3 HCOO, 1 of the surface's own O has changed site. That state's energy includes this, on which the methods can differ much. With 3 HCOO, the Si atom has moved 2.3 Å from its site, and is already partly removed. With 4 HCOO, the Si atom has moved 3.6 Å from its site, and is already partly removed. By a learned potential, the surface with 3 HCOO on its Si atom and 3 H on its O atoms is metastable by about 1.3 eV. The reacting Si is in a strained three-membered ring, so it's probably more reactive than most of a silica surface. The whole face can rebuild to a lower form. Its own record lists a doubt.", "r²SCAN+rVV10": -0.44, "HSE06-D3(BJ)": -0.1, "rev-vdW-DF2": -0.23, "RPBE": 1.18, "ωB97M-V": -0.26}], "agreement": {"margin": 0.03, "all methods but RPBE": {"on_each_member's_sign": {"agree": 4, "disagree": 0}, "on_each_pair's_order": {"agree": 6, "disagree": 0}}, "all methods": {"on_each_member's_sign": {"agree": 3, "disagree": 1}, "on_each_pair's_order": {"agree": 5, "disagree": 1}}, "HSE06-D3(BJ) against r²SCAN+rVV10": {"on_each_member's_sign": {"agree": 4, "disagree": 0}, "on_each_pair's_order": {"agree": 6, "disagree": 0}, "mean_difference": 0.123, "mean_absolute_difference_as_percent_of_the_mean_size": 12.7, "mean_absolute_difference_in_changes_between_members_as_percent_of_their_mean_size": 24.0}, "rev-vdW-DF2 against r²SCAN+rVV10": {"on_each_member's_sign": {"agree": 4, "disagree": 0}, "on_each_pair's_order": {"agree": 6, "disagree": 0}, "mean_difference": 0.18, "mean_absolute_difference_as_percent_of_the_mean_size": 18.6, "mean_absolute_difference_in_changes_between_members_as_percent_of_their_mean_size": 16.3}, "ωB97M-V against r²SCAN+rVV10": {"on_each_member's_sign": {"agree": 4, "disagree": 0}, "on_each_pair's_order": {"agree": 6, "disagree": 0}, "mean_difference": 0.075, "mean_absolute_difference_as_percent_of_the_mean_size": 7.8, "mean_absolute_difference_in_changes_between_members_as_percent_of_their_mean_size": 14.1}, "RPBE against r²SCAN+rVV10": {"on_each_member's_sign": {"agree": 3, "disagree": 1}, "on_each_pair's_order": {"agree": 5, "disagree": 1}, "mean_difference": 0.953, "mean_absolute_difference_as_percent_of_the_mean_size": 98.4, "mean_absolute_difference_in_changes_between_members_as_percent_of_their_mean_size": 89.0}}}]}